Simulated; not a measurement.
{"formula": "Ba2SiSe4", "space_group": "P2_1/c", "property": "spin–orbit splittings at the band edges", "method": {"name": "r²SCAN with spin–orbit coupling", "program": "dft", "known_error": "In our tests on 11 semiconductors with no atom heavier than tellurium, r²SCAN's split-off energies were typically 5% under the measured ones (in Carrier and Wei, arXiv:cond-mat/0403409), while its gaps are usually too narrow, and its spin splittings have had only one test against measurement (Sakano et al., arXiv:1205.3005)."}, "notes": ["The bands, and so the gap, were made self-consistent with spin–orbit coupling, with no atom moved.", "The crystal has an inversion, which with time reversal keeps every level twofold, so no band's spins are split.", "The remaining notes are on the crystal's structure and ground state.", "The gap in r²SCAN+rVV10 is typically 20 to 30% too narrow, by our tests."], "caution": "The crystal's structure or ground state is in some doubt; see the notes after the results.", "values": {"r²SCAN_gap_without_the_coupling_eV": 2.7, "r²SCAN_gap_with_the_coupling_eV": 2.65, "valence_top_at": "Γ", "conduction_bottom_at": "Γ", "valence_spin_splitting_meV": 0, "valence_spin_splitting_coefficient_α_eV_Å": 0, "conduction_spin_splitting_meV": 0, "conduction_spin_splitting_coefficient_α_eV_Å": 0}, "structure": {"cell": {"a": 8.462, "b": 8.95, "c": 12.228, "beta": 114.26}, "sites": [["Ba", "4e", 0.0381, 0.167, 0.3431], ["Ba", "4e", 0.4074, 0.1176, 0.1576], ["Si", "4e", 0.2999, 0.6888, 0.9936], ["Se", "4e", 0.093, 0.6342, 0.4606], ["Se", "4e", 0.2612, 0.0043, 0.6028], ["Se", "4e", 0.2716, 0.6153, 0.809], ["Se", "4e", 0.4366, 0.1981, 0.9017]], "relaxed_in": "r²SCAN+rVV10", "starting_structure": "a guess, made by putting other elements into another crystal's structure, and relaxing or resizing it with learned potentials"}, "ground_state": {"method": "r²SCAN+rVV10", "program": "dft", "energy_above_hull_meV_per_atom": 25, "magnetic_order": "none"}, "notes_on_the_results": {"notes": ["Without the coupling, neither edge is a threefold level that lies clear of the other bands, so no split-off energy is given.", "The remaining notes are on the crystal's structure and ground state.", "The crystal lies 25 meV per atom above another structure of this formula, one from the Materials Project in space group P2_1/m."]}, "run_times": {"this_property": ["r²SCAN single point (28 atoms, 12 k-points): 28 s on 4 vCPUs (Intel Xeon).", "r²SCAN single point (28 atoms, 54 k-points): 26 s on 16 vCPUs (Intel Xeon).", "r²SCAN single point with band energies, 2 runs (28 atoms, 12 k-points): 18 s (bands at 12 k-points) and 87 s (bands at 59 k-points) on 16 vCPUs (Intel Xeon).", "r²SCAN+SOC single point with band energies (28 atoms, 12 k-points, with a search for the band edges over many further k-points): 32 s on 16 vCPUs (AMD EPYC).", "Together these used 45 vCPU-minutes."]}}